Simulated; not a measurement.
{"formula": "C10H20N4O3", "space_group": "P-1", "property": "relaxed structure and formation energy", "method": {"name": "r²SCAN+rVV10", "program": "dft", "known_error": "On molecular and organic crystals with hydrogen in our tests, none with a Hubbard U, it put 14 formation energies 0.1 eV per atom below their measured enthalpies, and made volumes 5% too small, on average. Its competing phases and elements may have used any of our builds. Put on one zero, their energies agreed within 0.13 meV per atom in nine of ten, but about one magnetic run in fifty ended in another state."}, "notes": ["The hull is built from a list of measured and predicted phases of these elements, in the same method. Most of those were relaxed by a learned potential and then loosely by DFT, which in a few left the potential's cell as it was.", "The formation energy leaves out zero-point energy, which matters with so much hydrogen, and in our tests those of compounds rich in N–H bonds lay 0.06 to 0.19 eV per atom below their measured enthalpies.", "The cohesive energy is relative to free atoms, and not to free molecules.", "An organic compound can lie far above the hull and still keep, since its bonds change only over high barriers.", "The groups are judged by their atoms' distances, and leave out bonds to metals.", "A label such as C1 counts that element's sites, in the structure's order.", "The formation energy is relative to graphite, H₂ molecules, O₂ molecules and N₂ molecules.", "Our list of phases has no other structure of this formula, so none was compared.", "In a crystal of molecules, the gap in r²SCAN+rVV10 was typically 35 to 45% narrower than by G₀W₀ in our tests."], "structure": {"cell": {"a": 8.05, "b": 8.542, "c": 9.317, "alpha": 109.55, "beta": 100.73, "gamma": 95.7}, "sites": [["C", "2i", 0.0272, 0.341, 0.2118], ["C", "2i", 0.0678, 0.0832, 0.7868], ["C", "2i", 0.128, 0.9197, 0.7854], ["C", "2i", 0.193, 0.8397, 0.6393], ["C", "2i", 0.1969, 0.5936, 0.2193], ["C", "2i", 0.2608, 0.9517, 0.9358], ["C", "2i", 0.3442, 0.3656, 0.2608], ["C", "2i", 0.3388, 0.6345, 0.143], ["C", "2i", 0.4033, 0.303, 0.6498], ["C", "2i", 0.475, 0.4092, 0.1757], ["H", "2i", 0.0247, 0.1421, 0.8936], ["H", "2i", 0.0376, 0.9405, 0.3144], ["H", "2i", 0.0744, 0.6093, 0.1579], ["H", "2i", 0.0992, 0.8324, 0.535], ["H", "2i", 0.1744, 0.1705, 0.7833], ["H", "2i", 0.1845, 0.2591, 0.4899], ["H", "2i", 0.2239, 0.6786, 0.3417], ["H", "2i", 0.2191, 0.7138, 0.6274], ["H", "2i", 0.2042, -0.0038, 0.0367], ["H", "2i", 0.1946, 0.4222, 0.6635], ["H", "2i", 0.311, 0.9187, 0.6447], ["H", "2i", 0.3134, 0.8395, 0.9357], ["H", "2i", 0.3012, 0.5626, 0.0172], ["H", "2i", 0.3213, 0.2314, 0.2393], ["H", "2i", 0.3574, 0.7685, 0.1607], ["H", "2i", 0.3651, 0.0503, 0.9471], ["H", "2i", 0.3938, 0.4315, 0.3875], ["H", "2i", 0.3881, 0.9635, 0.4066], ["H", "2i", 0.4296, 0.3432, 0.0491], ["H", "2i", 0.4041, 0.6277, 0.7859], ["O", "2i", 0.0319, 0.1879, 0.2213], ["O", "2i", 0.1035, 0.5962, 0.7994], ["O", "2i", 0.3355, 0.0663, 0.4363], ["N", "2i", 0.1825, 0.4186, 0.2115], ["N", "2i", 0.2574, 0.3492, 0.5888], ["N", "2i", 0.4579, 0.167, 0.5773], ["N", "2i", 0.5018, 0.5903, 0.2026]], "relaxed_in": "r²SCAN+rVV10", "before_relaxation": {"source": "a measured one from the Crystallography Open Database", "space_group": "P-1", "cell": {"a": 8.192, "b": 8.786, "c": 9.714, "alpha": 109.45, "beta": 99.54, "gamma": 96.47}, "sites": [["C", "2i", 0.0186, 0.347, 0.2099], ["C", "2i", 0.0609, 0.0617, 0.7765], ["C", "2i", 0.1275, 0.9079, 0.7785], ["C", "2i", 0.1871, 0.8245, 0.637], ["C", "2i", 0.1884, 0.5956, 0.2193], ["C", "2i", 0.2609, 0.9468, 0.9181], ["C", "2i", 0.3293, 0.3718, 0.2533], ["C", "2i", 0.3302, 0.639, 0.148], ["C", "2i", 0.4166, 0.3022, 0.6574], ["C", "2i", 0.4601, 0.4178, 0.1738], ["H", "2i", 0.0177, 0.1069, 0.8646], ["H", "2i", 0.0275, 0.9655, 0.3107], ["H", "2i", 0.0835, 0.6134, 0.1693], ["H", "2i", 0.0999, 0.8079, 0.5514], ["H", "2i", 0.1504, 0.1408, 0.7742], ["H", "2i", 0.211, 0.268, 0.514], ["H", "2i", 0.2114, 0.6666, 0.3236], ["H", "2i", 0.2133, 0.7204, 0.636], ["H", "2i", 0.2185, 0.0032, 0.004], ["H", "2i", 0.224, 0.416, 0.665], ["H", "2i", 0.2858, 0.8924, 0.634], ["H", "2i", 0.2907, 0.8467, 0.9253], ["H", "2i", 0.2963, 0.583, 0.0405], ["H", "2i", 0.3094, 0.2539, 0.2291], ["H", "2i", 0.3481, 0.7561, 0.1682], ["H", "2i", 0.3586, 0.0154, 0.9141], ["H", "2i", 0.3705, 0.4241, 0.3606], ["H", "2i", 0.3764, 0.9929, 0.4049], ["H", "2i", 0.423, 0.3574, 0.0672], ["H", "2i", 0.4348, 0.6129, 0.7919], ["O", "2i", 0.025, 0.198, 0.218], ["O", "2i", 0.1082, 0.5939, 0.7985], ["O", "2i", 0.3441, 0.0768, 0.4499], ["N", "2i", 0.1715, 0.4234, 0.2083], ["N", "2i", 0.2751, 0.3485, 0.6028], ["N", "2i", 0.4673, 0.1699, 0.5864], ["N", "2i", 0.4883, 0.5952, 0.2021]]}}, "values": {"formation_energy_eV_per_atom": -0.262, "energy_above_hull_meV_per_atom": 177, "cohesive_energy_eV_per_atom": 4.36, "band_gap_eV": 4.34, "gap_is_direct": false, "least_direct_gap_eV": 4.41, "density_g_per_cm3": 1.39, "volume_Å3_per_atom": 7.89, "magnetic_order": "none", "covalent_groups_of_non_metals_per_formula_unit": {"C10H20N4O3": 1}, "dimensions_of_bonding": 0, "is_polar": false, "nearest_neighbours_Å": {"H–O": 0.99, "H–N": 1.01, "C–H": 1.09, "C–O": 1.23, "C–N": 1.3}, "neighbours": {"C1": "2 O at 1.23 and 1.34 Å and 1 N at 1.36 Å", "C2, C4 and C6": "3 H at 1.09 Å and 1 C at 1.52 Å", "C3": "1 O at 1.48 Å and 3 C at 1.52 Å", "C5, C7, C8 and C10": "2 H at 1.09 to 1.10 Å (107 to 109° apart), 1 N at 1.46 to 1.47 Å and 1 C at 1.52 Å (N–C–C 110 to 113°)", "C9": "3 N (1 at 1.30, 1 at 1.36 and 1 at 1.39 Å)", "H1, H2, H3, H4, H5, H7, H8, H9, H11, H12, H13, H14, H15, H16, H17, H19 and H20": "1 C at 1.09 to 1.10 Å", "H6": "1 N at 1.01 Å, facing 1 O at 2.41 Å (N–H···O 147°)", "H10": "1 N at 1.02 Å, facing 1 O at 1.91 Å (N–H···O 168°)", "H18": "1 O at 0.99 Å, facing 1 N at 1.77 Å (O–H···N 157°)", "O1": "2 C at 1.34 and 1.48 Å (120° apart)", "O2": "1 C at 1.23 Å", "O3": "1 H at 0.99 Å and 1 N at 1.42 Å", "N1 and N4": "3 C at 1.36 to 1.47 Å", "N2": "2 H at 1.01 and 1.02 Å (117° apart) and 1 C at 1.36 Å", "N3": "1 C at 1.30 Å and 1 O at 1.42 Å (C–N–O 111°)"}, "lowest_mixture_of_other_formulas": [{"formula": "NH3·H2O", "space_group": "Pbca", "share_of_atoms": 0.568, "formation_energy_eV_per_atom": -0.675}, {"formula": "C", "share_of_atoms": 0.257}, {"formula": "NH3", "space_group": "P2_13", "share_of_atoms": 0.108, "formation_energy_eV_per_atom": -0.365, "structure_is_from": "the Materials Project"}, {"formula": "CH4", "space_group": "I-43m", "share_of_atoms": 0.068, "formation_energy_eV_per_atom": -0.258, "structure_is_from": "the Materials Project"}], "energy_above_that_mixture_meV_per_atom": 177}, "measured": ["Measured at 300 K: a = 8.192 Å, b = 8.786 Å, c = 9.714 Å, α = 109.45°, β = 99.54° and γ = 96.47° (Sreenivasa et al., Acta Crystallographica E, 2012; COD 2237088). The relaxed volume is 8.7% smaller. In the measured cell, the relaxed fractional coordinates put every atom but H within 0.19 Å of its measured place, and every H within 0.38 Å. A measured place of H is often rough, above all where it was found with X-rays, which hardly see H and put it too near the atom that it is bonded to."], "notes_on_the_results": {"notes": ["DFT reaches this structure both by itself and after a learned potential has taken the relaxation's first steps. No distortion of lower symmetry was looked for, except any that an order of spins or orbitals brings, so the crystal may be unstable against one.", "Its volume ends 9% smaller than in the measured structure from which it began. The calculation leaves out thermal and zero-point expansion.", "The strongest bonds, judged by their lengths, form separate C₁₀H₂₀O₃N₄ groups, and the shortest contact between those is H–N at 1.77 Å. Between atoms other than H it is O–N at 2.71 Å.", "No moments survive from a start with parallel spins.", "The band gap is indirect, from the zone-boundary point k = (0, 0, 0.5) to Γ. The least direct gap lies at Γ. Here k is in the reciprocal axes of the conventional cell."]}, "run_times": {"relaxation_and_ground_state": ["The learned potential PET-MAD, first guess at the structure, which DFT may not use (74 atoms): 78 s on 4 vCPUs (AMD EPYC).", "r²SCAN+rVV10 single point, 2 runs (74 atoms, 18 k-points, spin-polarised): 11 to 13 s each on 16 vCPUs (AMD EPYC).", "r²SCAN+rVV10 relaxation, 4 runs (74 atoms): from 21 s (18 k-points, 8 steps) to 28 s (96 k-points, 2 steps) on 16 vCPUs (AMD EPYC), summing to 94 s.", "r²SCAN+rVV10 single point with band energies, 2 runs (74 atoms, 18 k-points): 10 s (bands at 14 k-points) and 49 s (bands at 96 k-points) on 16 vCPUs.", "Together these used 52 vCPU-minutes."]}}